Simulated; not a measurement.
{"formula": "TeSe2", "space_group": "P-3m1", "property": "Seebeck coefficient against doping and temperature", "of": {"carriers": "electrons"}, "method": {"name": "Boltzmann equation at a constant relaxation time, on r²SCAN's bands with spin–orbit coupling and without rVV10", "program": "The DFT code and BoltzTraP2 26.3.1", "known_error": "In our tests on six undoped semimetals at 300 K, it had the wrong sign in four, and missed the measured coefficients by 9 to 177 μV/K. In later tests with the DFT code on ScAs and WSi₂, whose bands overlap by over 1 eV, it had the right signs, and missed their small coefficients by up to 7 μV/K. In our tests on 18 doped crystals with gaps under 1 eV in r²SCAN, it missed 76 measured coefficients by 24 μV/K in the median, and nine in ten by under 100."}, "notes": ["Each mass is that of one parabolic band with as many electrons and the same conductivity or Seebeck coefficient. Those are of the electrons alone, and count the undoped crystal's own among them.", "The values without an axis are for grains of all orientations side by side.", "While one sign of carrier conducts, the coefficient depends on how the relaxation time changes with energy, and not on its length. The second set of values has scattering in proportion to the density of states, which in doped crystals missed measurements by more, nearly always falling short, and sometimes had the wrong sign.", "Doping only moves the Fermi level in the static crystal's bands, which is crude at 10²¹ per cm³. Phonon drag and polarons are left out, and whether the crystal can be so doped or so heated isn't calculated.", "The remaining notes are on the crystal's structure and ground state.", "With spin–orbit coupling a gap in r²SCAN+rVV10 is usually too narrow, so it needn't be nearer the real one than the gap without."], "caution": "Some of these results are doubtful; see the notes after them.", "values": {"net_doping_per_cm3": [1e+18, 1e+19, 1e+20, 1e+21], "seebeck_coefficient_microvolt_per_K": {"300 K": [-62, -75, -46, null], "600 K": [13, -71, -100, null], "900 K": [19, -18, -136, null]}, "seebeck_coefficient_with_scattering_by_density_of_states_microvolt_per_K": {"300 K": [-46, -12, 8, null], "600 K": [-43, -29, 10, null], "900 K": [-35, -30, 1, null]}, "seebeck_coefficient_by_axis_microvolt_per_K": {"a": {"300 K": [-74, -81, -47, null], "600 K": [-3, -84, -102, null], "900 K": [1, -35, -139, null]}, "c": {"300 K": [-35, -52, -40, null], "600 K": [67, -19, -92, null], "900 K": [94, 56, -118, null]}}, "conductivity_over_relaxation_time_1e18_per_ohm_m_s": {"300 K": [0.48, 1.9, 10, null], "600 K": [1.8, 2.3, 10, null], "900 K": [4.4, 4.6, 9.8, null]}, "conductivity_over_relaxation_time_by_axis_1e18_per_ohm_m_s": {"a": {"300 K": [0.5, 2.2, 13, null], "600 K": [2.1, 2.7, 13, null], "900 K": [5.4, 5.6, 13, null]}, "c": {"300 K": [0.43, 1.2, 4.0, null], "600 K": [1.2, 1.4, 4.1, null], "900 K": [2.6, 2.5, 4.2, null]}}, "undoped_seebeck_coefficient_microvolt_per_K": {"300 K": 6, "600 K": 26, "900 K": 23}, "undoped_seebeck_coefficient_with_scattering_by_density_of_states_microvolt_per_K": {"300 K": -60, "600 K": -45, "900 K": -35}, "undoped_seebeck_coefficient_by_axis_microvolt_per_K": {"a": {"300 K": -3, "600 K": 10, "900 K": 5}, "c": {"300 K": 24, "600 K": 79, "900 K": 98}}, "undoped_conductivity_over_relaxation_time_1e18_per_ohm_m_s": {"300 K": 0.4, "600 K": 1.8, "900 K": 4.4}, "undoped_conductivity_over_relaxation_time_by_axis_1e18_per_ohm_m_s": {"a": {"300 K": 0.41, "600 K": 2.1, "900 K": 5.4}, "c": {"300 K": 0.38, "600 K": 1.3, "900 K": 2.6}}, "undoped_carriers_of_each_sign_per_cm3": {"300 K": 1.1e+18, "600 K": 7.6e+18, "900 K": 2.5e+19}, "fermi_level_above_the_conduction_band_bottom_eV": {"300 K": [0.06, 0.17, 0.4, null], "600 K": [0.12, 0.16, 0.38, null], "900 K": [0.17, 0.19, 0.34, null]}, "conductivity_mass_in_electron_masses": {"300 K": [0.1, 0.15, 0.28, null], "600 K": [0.17, 0.18, 0.28, null], "900 K": [0.23, 0.24, 0.3, null]}, "seebeck_mass_in_electron_masses": {"300 K": [0.077, 0.12, 0.33, null], "600 K": [0.14, 0.15, 0.39, null], "900 K": [0.25, 0.27, 0.44, null]}, "highest_power_factor_over_relaxation_time_1e10_W_per_m_K2_s": {"300 K": 5.8, "600 K": 19, "900 K": 35}, "doping_at_that_power_factor_per_cm3": {"300 K": 2e+20, "600 K": 3e+20, "900 K": 3e+20}, "seebeck_coefficient_at_that_power_factor_microvolt_per_K": {"300 K": -55, "600 K": -94, "900 K": -118}, "with_a_coefficient_of_at_least_100_microvolt_per_K": {"highest_power_factor_over_relaxation_time_1e10_W_per_m_K2_s": {"600 K": 11}, "doping_at_that_power_factor_per_cm3": {"600 K": 1e+20}, "seebeck_coefficient_at_that_power_factor_microvolt_per_K": {"600 K": -100}}, "gap_of_these_bands_eV": 0.02}, "structure": {"cell": {"a": 3.944, "c": 6.107}, "sites": [["Te", "1a", 0, 0, 0], ["Se", "2d", "1/3", "2/3", 0.2727]], "relaxed_in": "r²SCAN+rVV10", "starting_structure": "a calculated one from the Alexandria database"}, "ground_state": {"method": "r²SCAN+rVV10", "program": "dft", "energy_above_hull_meV_per_atom": 12, "magnetic_order": "none"}, "notes_on_the_results": {"notes": ["The undoped crystal's own electrons and holes change the coefficient by 10 μV/K or more up to 10¹⁸ per cm³ at 300 K, up to 10¹⁹ at 600 K and up to 10²⁰ at 900 K, and the second set's often at heavier doping and lower temperature too. Those values, of which some even have their sign reversed, hang on the gap, and on giving electrons and holes the same relaxation time. r²SCAN usually makes a gap too narrow. HSE06 gives these bands a gap of 0.15 eV.", "The bands have a gap of 0.02 eV, against a gap of 0.17 eV without spin–orbit coupling. A narrow gap or an overlap can change much with the method, and these results with it.", "Within 0.3 eV of their bottom, the conduction bands have minima at A (one valley). Valleys with a barrier of under 15 meV between them count as one. Where two bands cross, the interpolation can make the crossing look like a valley.", "The sums count the calculated bands' states within 1.2 eV of the band edges, with BoltzTraP2's limit on the Fermi function's argument (fd._FD_XMAX) set to 60. For the second set, our script finds the mean squared velocity at each energy in bins of 0.005 meV, on up to eight randomly shifted k-meshes.", "BoltzTraP2 interpolated the bands from 558 k-points that symmetry leaves distinct, and misses further points near the edges by about 1 meV. As a check, the sums were repeated with those further points in the interpolation, and on a coarser mesh of the interpolated bands, each time with other random shifts. That changes the given tables of Seebeck coefficients and conductivities by 2% or less, with a coefficient's size taken as at least 86 μV/K and at most 500.", "The undoped values hang on the gap, and the coefficient above all on the assumption that electrons and holes have the same relaxation time. At 300, 600 and 900 K the two sets disagree even in its sign, so the bands alone don't settle it.", "A null Seebeck coefficient at one doping is where the Fermi level would lie over 0.5 eV beyond the gap, which wasn't calculated.", "The highest power factor is sought among the dopings of 10¹⁷ to 10²¹ per cm³ that give the coefficient the carriers' own sign, and leave the Fermi level within 0.5 eV of the gap. At 300, 600 and 900 K it is still rising at one of those limits. At 300 and 600 K its coefficient is under 100 μV/K in size, so the carriers' own conduction of heat would leave a poor thermoelectric.", "The remaining notes are on the crystal's structure and ground state.", "The crystal lies 12 meV per atom above another structure of this formula, one from the Materials Project in space group C2, whose strongest bonds, judged by their lengths, form chains.", "In r²SCAN+rVV10, a gap as narrow as this crystal's is often half the real one, or less."]}, "run_times": {"this_property": ["r²SCAN single point, 2 runs (3 atoms): 4 s (144 k-points) and 6 s (450 k-points) on 4 vCPUs (AMD EPYC).", "r²SCAN single point with band energies, 3 runs (3 atoms, 320 k-points): from 5 s (bands at 3 k-points) to 10 s (bands at 190 k-points) on 4 vCPUs (AMD EPYC), summing to 22 s.", "r²SCAN+SOC single point with band energies, 2 runs (3 atoms, 288 k-points): 24 s (bands at 54 k-points) and 50 s (bands at 111 k-points) on 4 vCPUs (Intel Xeon).", "r²SCAN+SOC single point with band energies, 2 runs (3 atoms, 288 k-points): 12 s (bands at 166 k-points) and 14 s (bands at 255 k-points) on 16 vCPUs (Intel Xeon).", "BoltzTraP2, band interpolation and Boltzmann transport, 3 runs (3 atoms, 5 bands): from 34 s to 38 s (both of those: 558 irreducible k-points) on 4 vCPUs (AMD EPYC), summing to 1.8 min.", "BoltzTraP2, band interpolation and search for valleys (3 atoms, 5 bands, 558 irreducible k-points): 20 s on 4 vCPUs (AMD EPYC).", "Together these used 22 vCPU-minutes."]}}